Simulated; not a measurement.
{"formula": "NaYbS2", "space_group": "R-3m", "property": "relaxed structure and ground state", "method": {"name": "PBEsol", "program": "dft", "in_general": "The crystal is relaxed with density functional theory in a plane-wave PAW code, using PBEsol, a GGA functional, with spin. DFT starts from a learned potential's guess (PET-MAD or PET-OMat) where that lies near the starting structure, and from the starting structure too where the guess goes far. A few collinear magnetic orders are tried wherever a moment survives, and the relaxation keeps the starting symmetry unless such an order lowers it. All this is at 0 K, for perfectly ordered crystals, without zero-point energy, spin–orbit coupling, a Hubbard U or long-range dispersion forces.", "caveats": ["PBEsol puts Yb's filled 4f levels too high, which narrows the gap of a compound of divalent Yb or closes it, and its volume can be 10% too small.", "The ground state's runs didn't search the filling of the open d or f shell, so a state of lower energy, perhaps with a gap, may have been missed."]}, "notes": ["PBEsol puts Yb's filled 4f levels too high, which narrows the gap of a compound of divalent Yb or closes it, and its volume can be 10% too small."], "caution": "Some of these results are doubtful; see the notes after them.", "values": {"volume_Å3_per_atom": 21.48, "density_g_per_cm3": 5.03, "formation_energy_eV_per_atom": -1.607, "band_gap_eV": 0.0, "magnetic_order": "antiferromagnetic", "net_spin_moment_μB_per_formula_unit": 0.0, "largest_atomic_spin_moment_μB": 0.51}, "structure": {"cell": {"a": 3.892, "c": 19.649}, "sites": [["Na", "3a", 0, 0, 0], ["Yb", "3b", 0, 0, 0.5], ["S", "6c", 0, 0, 0.2418]], "relaxed_in": "PBEsol", "starting_structure": "a measured one from the Crystallography Open Database", "before_relaxation": {"space_group": "R-3m", "cell": {"a": 3.901, "c": 19.736}, "sites": [["Na", "3a", 0, 0, 0], ["Yb", "3b", 0, 0, 0.5], ["S", "6c", 0, 0, 0.2428]]}}, "measured": ["Measured at 293 K: a = 3.901 Å and c = 19.736 Å (Schleid and Lissner, European Journal of Solid State and Inorganic Chemistry 30, 829, 1993; COD 4030532). The relaxed volume is 0.9% smaller. In the measured cell, the relaxed fractional coordinates put every atom within 0.02 Å of its measured place."], "notes_on_the_results": {"notes": ["Relaxed NaYbS₂: space group R-3m, 4 atoms in the primitive cell, 21.48 Å³ per atom, 5.03 g/cm³", "Neighbours: Na has 6 S at 2.88 Å [NaS₆ octahedron, angles 85 to 95°]. Yb has 6 S at 2.69 Å [YbS₆ octahedron]. S has 3 Yb at 2.69 Å and 3 Na at 2.88 Å. The shortest Na–Na distance is 3.89 Å, Yb–Yb 3.89 Å and Na–Yb 3.97 Å.", "Formation energy: −1.607 eV per atom, from bcc Na (space group Im-3m), fcc Yb (space group Fm-3m) and orthorhombic S₈ (space group Fddd).", "Magnetism: undecided, since the lowest states are too close to rank with confidence. One has a net moment of 0.7 μB per formula unit, and the results here are for another, which is antiferromagnetic, with no net moment. Spins are parallel out to 6.74 Å, and opposed in all of the Yb–Yb pairs at 6.92 Å and in none at 7.78 Å. The spins form alternating (001) layers, 6.5 Å apart. The moments within atomic spheres, whose radii are about 0.4 of each atom's shortest bond and so grow with it, are Yb ±0.51, S ±0.08 μB.", "This is the lowest state found from 11 collinear starts. On the structure relaxed from parallel spins, rougher runs with fewer k-points give the states these energies in meV per Yb, by the share of Yb–Yb pairs that are opposed: this order (none at 3.89 Å, none at 6.74 Å and all at 6.92 Å), −2.9; parallel, 0; 2/3 at 3.89 Å, 2/3 at 6.74 Å and 2/3 at 6.92 Å, +2.8; 2/3 at 3.89 Å, 2/3 at 6.74 Å and 1/3 at 6.92 Å, +3.3. With the full k-points, and relaxed only where that promised a gain, this state lies 3.1 meV per Yb below parallel spins. Relaxing this order promised next to no gain, so its structure is the one to which the parallel start relaxed. The list leaves out further states, from +5.7 up.", "Band gap (PBEsol): none, so it is a metal. The density of states at the Fermi level, averaged over about 0.1 eV, is 1.32 per eV per atom."]}, "run_times": {"this_calculation": ["PBEsol single point, 17 runs: from 3 s (4 atoms, 392 k-points, light settings) to 64 s (8 atoms, 196 k-points, spin-polarised, light settings) on 4 vCPUs, summing to 5.2 min.", "PBEsol single point, 3 runs (spin-polarised): from 11 s to 28 s (both of those: 16 atoms, 128 k-points, light settings) on 16 vCPUs, summing to 60 s.", "PBEsol relaxation (4 atoms, 500 k-points, spin-polarised, 6 steps): 1.7 min on 4 vCPUs (Intel Xeon).", "PBEsol relaxation, 2 runs (4 atoms, spin-polarised, 4 steps): 32 s (3,136 k-points) and 44 s (2,916 k-points) on 16 vCPUs.", "PBEsol single point with band energies (8 atoms, 1,568 k-points, bands at 140 k-points, spin-polarised): 18 s on 16 vCPUs (AMD EPYC).", "Together these used 69 vCPU-minutes."]}}